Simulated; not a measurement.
{"formula": "Na3NiF6", "space_group": "P2_1/c", "property": "phonon spectrum", "method": {"name": "harmonic phonons by finite displacements in r²SCAN+U", "program": "The DFT code for the forces and phonopy 4.13 for the interpolation, with our own scripts for the force constants and sums", "known_error": "In our tests of r²SCAN on magnetic insulators, mostly with a U, the highest optical frequency at Γ, without any longitudinal shift, was typically 1% from the measured one and at worst 35% (17 crystals), and the entropy, which lacks the spins' part, up to 22% too low (4)."}, "notes": ["The force constants are from frozen waves at 8 distinct wavevectors, on a superlattice that is at least 10 Å across.", "The LO–TO splitting is from Born charges and ε∞ found by perturbation theory with PBEsol+U, on the crystal as relaxed in PBEsol+U, with a U of 6.2 eV on Ni, so the longitudinal modes and the highest frequency are less sure than the rest.", "The optical frequencies at Γ are without the shift of the longitudinal modes.", "The sums over the modes are given whether or not the crystal survives to each temperature, and leave out anharmonicity, thermal expansion and the spins' part.", "An instability between the calculated wavevectors could be missed, as could a weak one to a uniform strain.", "The Debye temperature is that of a Debye spectrum with the same mean frequency, and can lie far from the usual one, which rests on the sound waves.", "The dispersion's lines are in the reciprocal axes of the conventional cell, and run from Γ up to the wave that doubles the primitive cell. A point with * is interpolated, which is least sure for the lowest branches, and can make a real mode imaginary. At ζ = 0 the longitudinal modes have their shift for that direction.", "Wavevectors q are in the reciprocal axes of the conventional cell.", "The remaining notes are on the crystal's structure and ground state.", "A real form can lie above another if it is made at high pressure or temperature. DFT can also misrank two forms, as r²SCAN puts rutile above anatase, and hcp Co above bcc.", "In our tests on five chlorides and bromides, the gap in r²SCAN with a U was up to 1.5 eV too narrow. We have tested no fluoride, whose gap may be several eV too narrow.", "r²SCAN+U can choose the wrong magnetic order, or give one to a crystal that really has none."], "caution": "The crystal's structure or ground state is in some doubt; see the notes after the results.", "values": {"has_imaginary_modes": false, "highest_frequency_cm-1": 567, "optical_frequencies_at_gamma_cm-1": [75, 77, 85, 85, 94, 120, 125, 135, 138, 142, 149, 149, 151, 164, 166, 168, 175, 184, 199, 200, 201, 205, 209, 213, 215, 220, 232, 235, 244, 250, 253, 267, 267, 268, 277, 282, 293, 294, 295, 300, 305, 319, 325, 327, 336, 356, 363, 372, 423, 464, 476, 485, 497, 510, 519, 520, 520], "highest_longitudinal_frequency_at_gamma_cm-1": 567, "frequencies_at_zone_boundary_cm-1": {"q = (1/2, 0, 0)": [48, 66, 67, 75, 80, 86, 95, 99, 114, 117, 123, 133, 140, 145, 145, 152, 160, 166, 170, 182, 192, 194, 198, 200, 211, 212, 215, 218, 222, 243, 243, 244, 249, 250, 259, 263, 279, 279, 286, 289, 290, 299, 301, 309, 322, 327, 328, 330, 378, 379, 389, 390, 463, 469, 479, 496, 526, 528, 546, 558], "q = (0, 0, 1/2)": [50, 50, 59, 59, 77, 77, 97, 97, 110, 110, 135, 135, 147, 147, 162, 162, 167, 167, 180, 180, 188, 188, 201, 201, 213, 213, 214, 214, 232, 232, 240, 240, 248, 248, 270, 270, 273, 273, 293, 293, 300, 300, 306, 306, 315, 315, 333, 333, 364, 364, 389, 389, 481, 481, 497, 497, 520, 520, 542, 542], "q = (0, 1/2, 1/2)": [62, 62, 76, 76, 88, 88, 96, 96, 107, 107, 127, 127, 151, 151, 158, 158, 164, 164, 180, 180, 181, 181, 213, 213, 216, 216, 220, 220, 235, 235, 235, 235, 246, 246, 255, 255, 279, 279, 292, 292, 301, 301, 308, 308, 317, 317, 324, 324, 374, 374, 391, 391, 470, 470, 489, 489, 525, 525, 550, 550], "q = (1/2, 0, 1/2)": [63, 63, 77, 77, 85, 85, 102, 102, 108, 108, 114, 114, 136, 136, 154, 154, 166, 166, 174, 174, 188, 188, 195, 195, 218, 218, 229, 229, 232, 232, 238, 238, 248, 248, 262, 262, 271, 271, 293, 293, 299, 299, 301, 301, 321, 321, 334, 334, 379, 379, 387, 387, 469, 469, 494, 494, 525, 525, 548, 548], "q = (1/2, 1/2, 0)": [67, 67, 80, 80, 98, 98, 106, 106, 111, 111, 115, 115, 129, 129, 141, 141, 157, 157, 172, 172, 184, 184, 196, 196, 206, 206, 214, 214, 238, 238, 243, 243, 263, 263, 269, 269, 277, 277, 286, 286, 297, 297, 304, 304, 316, 316, 342, 342, 375, 375, 404, 404, 488, 488, 504, 504, 516, 516, 523, 523], "q = (0, 1/2, 0)": [69, 69, 74, 74, 89, 89, 96, 96, 110, 110, 118, 118, 141, 141, 155, 155, 164, 164, 181, 181, 194, 194, 201, 201, 211, 211, 223, 223, 227, 227, 239, 239, 250, 250, 260, 260, 278, 278, 291, 291, 299, 299, 311, 311, 316, 316, 326, 326, 376, 376, 387, 387, 485, 485, 490, 490, 523, 523, 543, 543], "q = (1/2, 1/2, 1/2)": [70, 70, 74, 74, 88, 88, 116, 116, 122, 122, 123, 123, 125, 125, 147, 147, 157, 157, 161, 161, 181, 181, 186, 186, 208, 208, 222, 222, 229, 229, 246, 246, 253, 253, 261, 261, 282, 282, 283, 283, 302, 302, 311, 311, 316, 316, 347, 347, 367, 367, 427, 427, 479, 479, 496, 496, 520, 520, 522, 522]}, "dispersion_cm-1": {"(ζ, 0, 0)": {"ζ = 0": [0, 0, 0, 75, 81, 85, 85, 94, 120, 125, 135, 138, 144, 149, 150, 151, 164, 166, 175, 182, 184, 199, 200, 205, 209, 213, 215, 217, 220, 234, 235, 246, 253, 267, 267, 267, 268, 279, 282, 293, 294, 298, 300, 305, 320, 327, 336, 343, 356, 363, 372, 423, 467, 476, 495, 497, 519, 520, 520, 567], "ζ = 1/4*": [49, 56, 66, 70, 84, 94, 94, 103, 103, 110, 121, 122, 132, 150, 153, 153, 162, 164, 173, 182, 189, 192, 195, 201, 206, 219, 221, 230, 231, 233, 240, 241, 247, 250, 261, 270, 275, 280, 285, 287, 298, 300, 301, 307, 318, 324, 329, 340, 368, 374, 376, 405, 466, 475, 487, 506, 521, 523, 526, 564], "ζ = 1/2": [48, 66, 67, 75, 80, 86, 95, 99, 114, 117, 123, 133, 140, 145, 145, 152, 160, 166, 170, 182, 192, 194, 198, 200, 211, 212, 215, 218, 222, 243, 243, 244, 249, 250, 259, 263, 279, 279, 286, 289, 290, 299, 301, 309, 322, 327, 328, 330, 378, 379, 389, 390, 463, 469, 479, 496, 526, 528, 546, 558]}, "(0, ζ, 0)": {"ζ = 0": [0, 0, 0, 77, 77, 85, 85, 94, 120, 128, 135, 138, 142, 149, 149, 153, 164, 166, 168, 180, 186, 199, 201, 202, 205, 209, 215, 218, 220, 232, 237, 244, 250, 257, 267, 268, 277, 280, 282, 293, 295, 300, 305, 316, 319, 325, 332, 336, 356, 363, 372, 423, 464, 485, 497, 510, 517, 519, 520, 556], "ζ = 1/4*": [40, 44, 76, 79, 82, 87, 95, 99, 104, 112, 121, 124, 142, 143, 154, 160, 161, 167, 178, 185, 193, 194, 196, 199, 201, 207, 217, 220, 231, 236, 242, 242, 251, 256, 259, 265, 278, 278, 287, 293, 295, 298, 302, 316, 317, 326, 328, 329, 366, 369, 381, 401, 474, 486, 493, 507, 519, 521, 525, 554], "ζ = 1/2": [69, 69, 74, 74, 89, 89, 96, 96, 110, 110, 118, 118, 141, 141, 155, 155, 164, 164, 181, 181, 194, 194, 201, 201, 211, 211, 223, 223, 227, 227, 239, 239, 250, 250, 260, 260, 278, 278, 291, 291, 299, 299, 311, 311, 316, 316, 326, 326, 376, 376, 387, 387, 485, 485, 490, 490, 523, 523, 543, 543]}, "(0, 0, ζ)": {"ζ = 0": [0, 0, 0, 75, 85, 85, 93, 94, 120, 125, 135, 138, 149, 149, 151, 161, 164, 166, 169, 175, 184, 199, 200, 205, 209, 213, 215, 217, 227, 235, 236, 246, 253, 258, 267, 267, 268, 282, 283, 293, 294, 300, 302, 305, 321, 327, 333, 336, 356, 363, 372, 423, 476, 484, 494, 497, 519, 520, 520, 553], "ζ = 1/4*": [26, 31, 55, 68, 77, 79, 90, 94, 114, 128, 137, 140, 142, 153, 155, 159, 163, 166, 173, 177, 188, 192, 202, 206, 206, 209, 219, 220, 231, 233, 238, 242, 251, 251, 268, 269, 270, 276, 290, 294, 295, 301, 304, 304, 318, 323, 332, 335, 358, 370, 371, 410, 477, 484, 494, 500, 519, 520, 528, 550], "ζ = 1/2": [50, 50, 59, 59, 77, 77, 97, 97, 110, 110, 135, 135, 147, 147, 162, 162, 167, 167, 180, 180, 188, 188, 201, 201, 213, 213, 214, 214, 232, 232, 240, 240, 248, 248, 270, 270, 273, 273, 293, 293, 300, 300, 306, 306, 315, 315, 333, 333, 364, 364, 389, 389, 481, 481, 497, 497, 520, 520, 542, 542]}}, "density_of_states": {"bin_width_cm-1": 40, "percent_of_modes": [0, 6, 11, 10, 12, 12, 12, 13, 4, 6, 1, 3, 5, 6, 0]}, "mean_frequency_cm-1": 254, "mean_frequency_by_element_cm-1": {"Na": 193, "Ni": 294, "F": 277}, "debye_temperature_of_the_mean_frequency_K": 487, "widest_gap_cm-1": 36, "branch_groups": [{"branches": 48, "range_cm-1": [0, 347], "kinetic_energy_percent": {"F": 55, "Na": 37}}, {"branches": 4, "range_cm-1": [356, 427], "kinetic_energy_percent": {"F": 96}}, {"branches": 8, "range_cm-1": [463, 567], "kinetic_energy_percent": {"F": 73, "Ni": 26}}], "zero_point_energy_meV_per_atom": 47.2, "vibrational_free_energy_meV_per_atom": {"50 K": 47, "100 K": 45, "200 K": 32, "298 K": 10, "600 K": -98, "1000 K": -298}, "vibrational_entropy_J_per_K_mol_atoms": {"50 K": 1.9, "100 K": 7.0, "200 K": 17.4, "298 K": 25.5, "600 K": 41.6, "1000 K": 54.0}, "isochoric_heat_capacity_J_per_K_mol_atoms": {"50 K": 4.2, "100 K": 11.0, "200 K": 18.7, "298 K": 21.6, "600 K": 24.0, "1000 K": 24.6}, "isochoric_specific_heat_at_298_K_J_per_g_K": 0.894, "mean_on_site_force_constant_N_per_m": {"Na": 58, "Ni": 400, "F": 107}, "rms_displacement_along_one_axis_at_298_K_Å": {"Na": 0.128, "Ni": 0.086, "F": 0.127}, "rms_displacement_along_one_axis_at_0_K_Å": {"Na": 0.068, "Ni": 0.041, "F": 0.067}, "rms_displacement_by_axis_at_298_K_Å": {"Na": {"a": 0.125, "b": 0.114, "c": 0.139}, "Ni": {"a": 0.087, "b": 0.083, "c": 0.089}, "F": {"a": 0.126, "b": 0.122, "c": 0.132}}}, "structure": {"cell": {"a": 5.42, "b": 5.683, "c": 9.458, "beta": 124.35}, "sites": [["Na", "2a", 0, 0, 0], ["Na", "4e", 0.2242, 0.0637, 0.7458], ["Ni", "2d", 0.5, 0, 0.5], ["F", "4e", 0.1615, 0.1792, 0.4448], ["F", "4e", 0.2588, 0.7235, 0.4286], ["F", "4e", 0.3946, 0.0549, 0.2736]], "relaxed_in": "r²SCAN+U (U = 2.4 eV on Ni)", "starting_structure": "a calculated one from the Materials Project"}, "ground_state": {"method": "r²SCAN+U", "program": "dft", "energy_above_hull_meV_per_atom": 12, "magnetic_order": "antiferromagnetic", "kind_of_order_is_decided_in_this_method": false}, "notes_on_the_results": {"notes": ["The zone's boundary is listed only where a wave doubles the cell. The softest mode there has 73% of its kinetic energy on F and 27% on Na. F moves furthest.", "The forces are those of its calculated antiferromagnetic order at 0 K.", "The remaining notes are on the crystal's structure and ground state.", "The crystal lies 12 meV per atom above another structure of this formula, one from the Materials Project in space group P2_1/c, which starts out like this one and relaxes to a lower minimum.", "The magnetic order is undecided, since the lowest states are too close to rank with confidence."]}, "run_times": {"this_property": ["r²SCAN+U single point, 146 runs (spin-polarised): from 26 s (20 atoms, 128 k-points) to 1.9 min (40 atoms, 64 k-points) on 16 vCPUs (AMD EPYC), summing to 3.0 h.", "PBEsol+U single point, 3 runs (20 atoms, spin-polarised): from 13 s (24 k-points, light settings) to 22 s (36 k-points) on 4 vCPUs (AMD EPYC), summing to 49 s.", "PBEsol+U single point (20 atoms, 160 k-points, spin-polarised): 22 s on 16 vCPUs (AMD EPYC).", "PBEsol+U search for the lowest filling of the orbitals, 2 runs (20 atoms, 12 k-points, spin-polarised, light settings): 11 s to 2.5 min each on 4 vCPUs (AMD EPYC).", "PBEsol+U relaxation (20 atoms, 36 k-points, spin-polarised, 5 steps): 11 s on 16 vCPUs (AMD EPYC).", "PBEsol+U single point with band energies, 2 runs (20 atoms, 160 k-points, spin-polarised): 25 s (bands at 147 k-points) and 26 s (bands at 87 k-points) on 16 vCPUs (AMD EPYC).", "PBEsol+U DFPT permittivity and Born charges with their ground state (20 atoms, 75 k-points, further k-points of its own for the field's response, spin-polarised): 3.5 min on 16 vCPUs (AMD EPYC).", "phonopy, phonon spectrum and thermal properties from given force constants (20 atoms): 5 s on 4 vCPUs (AMD EPYC).", "phonopy, phonon density of states from given force constants (20 atoms): 2 s on 4 vCPUs (AMD EPYC).", "phonopy, phonon dispersion from given force constants (20 atoms): 1 s on 4 vCPUs (AMD EPYC).", "Together these used 50 vCPU-hours."]}}